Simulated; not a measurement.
{"stack_from_the_bottom_up": "Cu(001) | about 7.5 N atoms per nm² | Cu(001)", "subject": "The electrical resistance and the adhesion of a join that holds foreign atoms, such as an etch, a precursor or the air leaves, as at the floor of a via in a chip's wiring.", "series": ["Conductors on both sides of about 7.5 N atoms per nm² (what changes is the conductor)", "About 7.5 foreign atoms per nm² between two crystals of Cu(001) (what changes is their element)"], "method": {"structure": "Plane-wave PAW r²SCAN in our DFT code, at 0 K, with a smooth cutoff centred on 510 eV and no spin–orbit coupling. The slab has 130 atoms and 58 Å², with vacuum beyond it and a dipole correction. Its crystals share one plane lattice, at which each bulk was relaxed along the normal. Each lead's outer planes keep that bulk's spacing, and the upper ones move as one block. The rest was relaxed with 16 k-points in the plane and 0.2 eV of Gaussian smearing, without spin.", "search": "The learned potentials PET-MAD-XS and PET-MAD proposed forms, in 720 relaxations and short anneals. Those varied each crystal's translation and twin, the foreign atoms' places, and the number of each lead's atoms at its face (by whole formula units), which come from or go to its bulk. 4 of 4 independent searches ended within 0.01 J/m² of PET-MAD's lowest. r²SCAN relaxed 13 forms, and the lowest that kept both leads' crystals whole is given. The faces, their orientation and the repeat were chosen, and the foreign atoms were kept at the join and from forming a gas's molecules, so their loss wasn't tried.", "resistance": "Landauer transmission at zero bias between two semi-infinite perfect crystals, from plane-wave PAW DFT in our DFT code, in r²SCAN, PBEsol and LAK (the meta-GGA of Lebeda, Aschebrock and Kümmel), all on one structure. The junction's potential comes from a slab of 220 atoms, with about 15 Å or more of each crystal, k-points that span 38 Å or more, a Gaussian smearing of 0.1 eV and no search for lower electronic states. Each crystal's potential comes from a bulk run of its own. The plane waves fade out smoothly around 510 eV in r²SCAN, 480 eV in PBEsol and 570 eV in LAK. The conductance per area, G, is averaged over the electrons' energies at 300 K, with the atoms at rest, and is summed over 74 inequivalent k-points in r²SCAN, on a fixed mesh of 12×12. With G₁ and G₂ the perfect crystals' ballistic conductances, the specific resistance is 1/G − (1/G₁ + 1/G₂)/2, a formula that takes the arriving electrons' directions to be randomised. 1 fΩ m² is 10⁻¹⁵ Ω m².", "adhesion": "The work of separation is the least that was found for a cut at the join, with the foreign atoms free to take any place on either face, so a fast crack may need more. The leads' atoms only relax after each such move, though that can rebuild a face. None comes from or goes to the bulk on parting, so the faces keep any vacancies of the join. The potentials relaxed 696 partings, and r²SCAN their best 5. Those came from two independent searches, whose works agreed within 0.01 J/m². They tried other places for the foreign atoms only in cuts that ran among them or within about a plane of the nearest, though then from any depth, and only relaxed the other cuts. Each half keeps the stack's plane lattice, and was shaken and relaxed by r²SCAN, with no other search for reconstructions. The energies are single points with 30 k-points and 0.15 eV of smearing, extrapolated to none, each with a search for lower electronic states, which tries other magnetic orders in r²SCAN only. PBEsol and RPBE use r²SCAN's structures, scaled evenly to their own mean volume of the two leads."}, "checks_and_errors": {"resistance": "This method missed its lab check. On sharp joins of 27 pairs of elemental metals, the main method differed from the resistances measured in cold, mostly sputtered multilayers by a factor of 1.8 on average, with 16 too high, and several off by over threefold. A magnet counted by a quarter of the sum of its two spins' resistances. Without the 4 pairs that mix most in those samples the mean factor was 1.6. Where two pairs' measurements differ by over 75%, it ordered them rightly 83% of the time. Through a layer of h-BN it was many orders of magnitude under the one measurement, whose transferred sheet may not have been in clean contact. We found no usable measurement for a conducting liner, a residue or a compound's join. As a second code, SIESTA with TBtrans repeated 88 of our smaller junctions in PBEsol, on the same structures and by the same formula. Of those, 53 had a liner or residue, and 81 were drawn at random. It gave no result on 2 more. It hadn't finished 2 more. Our DFT code's whole resistance differed from SIESTA's by a median 1.9%, and by at most 17%.", "adhesion": "Works of adhesion missed our lab check, on 12 similar pairs, nearly all with Cu. Clean cells at 0 K differed from the measurements, most of which were made hot, by 99% of their size on average (10 too high).", "our_tests_of_these_stacks": "In 12 stacks, longer leads with refined k-points moved the resistance by under 4%, but by 9% through graphene. In eight, denser k-points moved the work by under 1%. The structure is far less sure. Nearly tied forms have differed twofold in resistance. In ten such joins a repeat of 1.6 to 2 times the area, with nearly the same amount, changed the resistance by a median 11% and by up to 33%. It changed the work by a median 11% and by up to 43%, except that the weakest join's doubled. Those changes include any misses of the searches. In 12 drawn at random, a search of twice the effort from another seed ended over 0.01 J/m² lower twice and higher twice, by up to 0.09 J/m² (about 4% of a typical work). ", "limits": "A join with foreign atoms is in the lowest form that was found with the conductors' faces free to rearrange, and not as a process would leave it. Leads of one conductor are aligned or twinned, so their clean join has no ordinary grain boundary and little or no resistance, whereas two conductors' has its own. The repeat is too small for wide islands. Semilocal functionals can make an oxide or a halide conduct too well."}, "layers_in_r²SCAN": {"lower Cu": {"crystal": "fcc", "surface_cells": 9, "principal_strains_in_the_plane_percent": [0.0, 0.0], "strain_along_the_normal_percent": 0.0}, "N": {"atoms": {"N": 4}, "atoms_per_nm2": 7.0, "range_of_their_heights_A": 0.76}, "upper Cu": {"crystal": "fcc", "surface_cells": 9, "principal_strains_in_the_plane_percent": [0.0, 0.0], "strain_along_the_normal_percent": 0.0, "least_angle_between_its_closest_rows_and_those_of_the_crystal_below_deg": 0}, "the_conductor's_atoms_at_the_join_beyond_two_perfect_faces": 0}, "resistance": {"by_method": {"r²SCAN": {"specific_resistance_fOhm_m2": 1.15, "conductance_per_fOhm_m2": 0.488, "perfect_crystal's_ballistic_conductance_per_fOhm_m2": 1.11, "percent_of_channels_reflected": 56.1, "change_in_the_resistance_on_every_other_k_point_percent": 4.1}, "PBEsol": {"specific_resistance_fOhm_m2": 1.08, "conductance_per_fOhm_m2": 0.5062, "perfect_crystal's_ballistic_conductance_per_fOhm_m2": 1.11, "percent_of_channels_reflected": 54.5, "change_in_the_resistance_on_every_other_k_point_percent": 3.7}, "LAK": {"specific_resistance_fOhm_m2": 1.21, "conductance_per_fOhm_m2": 0.474, "perfect_crystal's_ballistic_conductance_per_fOhm_m2": 1.11, "percent_of_channels_reflected": 57.2, "change_in_the_resistance_on_every_other_k_point_percent": 3.8}}, "range_across_methods_as_percent_of_their_mean": 11.4, "what_it_adds_to_a_via_of_10_by_10_nm_in_r²SCAN_ohm": 11.5}, "adhesion": {"the weakest cut": {"work_of_separation_J_m2": {"r²SCAN": 1.86, "PBEsol": 1.94, "RPBE": 1.07}, "N_atoms_on_each_half": {"lower": 2, "upper": 2}, "outer_layers_of_each_relaxed_half_ending_at_its_face": {"lower": "9 Cu / 9 Cu / 9 Cu + 2 N", "upper": "9 Cu / 9 Cu / 9 Cu + 2 N"}, "work_functions_of_the_parted_faces_in_r²SCAN_eV": {"lower half": 4.85, "upper half": 4.85}}}, "other_low_forms": [{"r²SCAN_energy_over_the_given_form_J_m2": 0.034, "r²SCAN_specific_resistance_fOhm_m2": 1.18}, {"r²SCAN_energy_over_the_given_form_J_m2": 0.038, "the_conductor's_atoms_at_the_join_beyond_two_perfect_faces": -1, "r²SCAN_specific_resistance_fOhm_m2": 1.24}], "with_copper_for_comparison": {"Cu(111) | about 7.5 N atoms per nm² | Cu(111)": {"specific_resistance_fOhm_m2": {"r²SCAN": 1.45, "PBEsol": 1.42, "LAK": 1.49}, "work_of_separation_J_m2": {"r²SCAN": 2.31, "PBEsol": 2.48, "RPBE": 1.54}, "notes": ["On parting, 9 Cu of the leads moved by over 1 Å (up to 2.1), and the work includes whatever that rebuilding gains."]}}, "bonds_and_charges_in_r²SCAN": {"N": {"its_atoms": {"N": {"atoms": 4, "mean_bader_charge_e": -1.23}}, "their_neighbours": {"N-N": {"shortest_A": 3.06}, "N-Cu": {"shortest_A": 1.96, "within_2.44_A": {"for_each_atom": 6.0, "mean_A": 1.99}}}, "the_leads'_atoms_that_it_touches_beyond_that_range": {"Cu": {"atoms": 18, "mean_bader_charge_e": 0.26}}}, "the leads' deeper relaxed planes": {"lower Cu": {"Cu": {"atoms": 27, "mean_bader_charge_e": 0.0}}, "upper Cu": {"Cu": {"atoms": 27, "mean_bader_charge_e": 0.0}}}, "net_bader_charge_e_per_nm2": {"N": -8.6}}, "notes": ["From the bottom up, the repeat's layers of atoms around the N are 9 Cu / 9 Cu / 2 N / 2 N / 9 Cu / 9 Cu, with 1.8, 0.8, 0.8, 0.8 and 1.8 Å between their mean heights. The plane there that the fewest bonds between the leads' atoms cross has 39% as many as in the lower crystal, counting a bond as fading from 2.6 to 2.91 Å."], "structure": {"about": "The relaxed slab. Its first 27 atoms and its next 27 are perfect crystal, which the lower and the upper lead continue.", "cell_A": [[7.5851, 0.0, 0.0], [0.0, 7.5851, 0.0], [0.0, 0.0, 37.0]], "atoms_A": [["Cu", 1.264, 1.264, 10.076], ["Cu", 1.264, 3.793, 10.076], ["Cu", 1.264, 6.321, 10.076], ["Cu", 3.793, 1.264, 10.076], ["Cu", 3.793, 3.793, 10.076], ["Cu", 3.793, 6.321, 10.076], ["Cu", 6.321, 1.264, 10.076], ["Cu", 6.321, 3.793, 10.076], ["Cu", 6.321, 6.321, 10.076], ["Cu", 0.0, 0.0, 8.288], ["Cu", 0.0, 2.528, 8.288], ["Cu", 0.0, 5.057, 8.288], ["Cu", 2.528, 0.0, 8.288], ["Cu", 2.528, 2.528, 8.288], ["Cu", 2.528, 5.057, 8.288], ["Cu", 5.057, 0.0, 8.288], ["Cu", 5.057, 2.528, 8.288], ["Cu", 5.057, 5.057, 8.288], ["Cu", 6.321, 6.321, 6.5], ["Cu", 6.321, 1.264, 6.5], ["Cu", 6.321, 3.793, 6.5], ["Cu", 1.264, 6.321, 6.5], ["Cu", 1.264, 1.264, 6.5], ["Cu", 1.264, 3.793, 6.5], ["Cu", 3.793, 6.321, 6.5], ["Cu", 3.793, 1.264, 6.5], ["Cu", 3.793, 3.793, 6.5], ["Cu", 0.0, 3.792, 26.802], ["Cu", 0.0, 6.321, 26.802], ["Cu", 0.0, 1.264, 26.802], ["Cu", 2.528, 3.792, 26.802], ["Cu", 2.528, 6.321, 26.802], ["Cu", 2.528, 1.264, 26.802], ["Cu", 5.057, 3.792, 26.802], ["Cu", 5.057, 6.321, 26.802], ["Cu", 5.057, 1.264, 26.802], ["Cu", 1.264, 5.057, 28.589], ["Cu", 1.264, 0.0, 28.589], ["Cu", 1.264, 2.528, 28.589], ["Cu", 3.793, 5.057, 28.589], ["Cu", 3.793, 0.0, 28.589], ["Cu", 3.793, 2.528, 28.589], ["Cu", 6.321, 5.057, 28.589], ["Cu", 6.321, 0.0, 28.589], ["Cu", 6.321, 2.528, 28.589], ["Cu", 2.528, 6.321, 30.377], ["Cu", 2.528, 1.264, 30.377], ["Cu", 2.528, 3.792, 30.377], ["Cu", 5.057, 6.321, 30.377], ["Cu", 5.057, 1.264, 30.377], ["Cu", 5.057, 3.792, 30.377], ["Cu", 0.0, 6.321, 30.377], ["Cu", 0.0, 1.264, 30.377], ["Cu", 0.0, 3.792, 30.377], ["Cu", 6.33, 6.338, 17.232], ["Cu", 6.358, 1.283, 17.281], ["Cu", 6.316, 3.732, 17.281], ["Cu", 1.255, 6.304, 17.232], ["Cu", 1.269, 1.324, 17.281], ["Cu", 1.227, 3.773, 17.281], ["Cu", 3.793, 6.321, 17.29], ["Cu", 3.837, 1.308, 17.246], ["Cu", 3.748, 3.749, 17.246], ["Cu", 5.052, 5.063, 15.416], ["Cu", 5.064, 0.009, 15.435], ["Cu", 5.065, 2.514, 15.455], ["Cu", 7.574, 5.056, 15.453], ["Cu", 0.012, 0.0, 15.453], ["Cu", 0.0, 2.528, 15.488], ["Cu", 2.521, 5.047, 15.435], ["Cu", 2.533, -0.006, 15.416], ["Cu", 2.52, 2.543, 15.455], ["Cu", 3.793, 3.787, 13.658], ["Cu", 3.793, 6.321, 13.653], ["Cu", 3.792, 1.27, 13.658], ["Cu", 6.322, 3.787, 13.661], ["Cu", 6.323, 6.326, 13.658], ["Cu", 6.331, 1.268, 13.654], ["Cu", 1.254, 3.789, 13.654], ["Cu", 1.262, 6.316, 13.658], ["Cu", 1.263, 1.269, 13.661], ["Cu", 2.529, 2.529, 11.869], ["Cu", 2.527, 5.054, 11.868], ["Cu", 2.529, 0.001, 11.869], ["Cu", 5.056, 2.528, 11.869], ["Cu", 5.056, 5.056, 11.869], ["Cu", 5.058, 0.002, 11.868], ["Cu", 0.0, 2.528, 11.868], ["Cu", -0.002, 5.057, 11.869], ["Cu", 0.002, -0.001, 11.869], ["Cu", 2.537, 6.338, 19.645], ["Cu", 2.566, 1.283, 19.596], ["Cu", 2.523, 3.732, 19.595], ["Cu", 5.048, 6.304, 19.645], ["Cu", 5.062, 1.324, 19.595], ["Cu", 5.019, 3.773, 19.595], ["Cu", 0.0, 6.321, 19.587], ["Cu", 0.045, 1.308, 19.631], ["Cu", 7.54, 3.749, 19.631], ["Cu", 3.804, 0.0, 21.424], ["Cu", 3.793, 2.528, 21.389], ["Cu", 3.781, 5.056, 21.424], ["Cu", 6.326, -0.006, 21.461], ["Cu", 6.313, 2.543, 21.422], ["Cu", 6.314, 5.047, 21.442], ["Cu", 1.271, 0.009, 21.442], ["Cu", 1.272, 2.513, 21.422], ["Cu", 1.26, 5.062, 21.461], ["Cu", 5.055, 1.269, 23.216], ["Cu", 5.046, 3.789, 23.223], ["Cu", 5.054, 6.316, 23.219], ["Cu", -0.001, 1.27, 23.219], ["Cu", 0.001, 3.787, 23.219], ["Cu", 0.0, 6.321, 23.224], ["Cu", 2.539, 1.268, 23.223], ["Cu", 2.53, 3.787, 23.216], ["Cu", 2.531, 6.325, 23.219], ["Cu", 6.321, 2.529, 25.008], ["Cu", 6.32, 5.054, 25.009], ["Cu", 6.321, 0.001, 25.008], ["Cu", 1.264, 2.528, 25.008], ["Cu", 1.264, 5.056, 25.008], ["Cu", 1.265, 0.002, 25.009], ["Cu", 3.793, 2.528, 25.009], ["Cu", 3.791, 5.057, 25.008], ["Cu", 3.795, -0.001, 25.008], ["N", 6.346, 0.067, 18.816], ["N", 5.032, 4.989, 18.06], ["N", 2.553, 0.067, 18.06], ["N", 1.239, 4.989, 18.816]]}, "run_times": ["r²SCAN relaxation of a bulk crystal, in our DFT code (1 atoms): 7 s on 16 vCPUs (AMD EPYC).", "r²SCAN relaxation of the bulk crystals on their common plane lattice, in our DFT code (1 atoms): 8 s on 16 vCPUs (Intel Xeon 6975P-C).", "search for the stack's forms with the learned potentials PET-MAD-XS and PET-MAD, 4 runs (130 atoms): 1,704 to 2,042 s each on 16 vCPUs (AMD EPYC, Intel Xeon).", "r²SCAN relaxation of the stack, in our DFT code, 13 runs (127 to 130 atoms): 381 to 1,274 s each on 16 vCPUs (AMD EPYC, AMD EPYC 9755, AMD EPYC 9R45, Intel Xeon, Intel Xeon 6975P-C, Intel Xeon Platinum 8488C).", "r²SCAN single point of a strained bulk crystal, in our DFT code (1 atoms): 13 s on 16 vCPUs (Intel Xeon).", "r²SCAN single point, in our DFT code, 3 runs (129 to 130 atoms): 55 to 70 s each on one H100.", "search for the weakest cut with the learned potentials PET-MAD-XS and PET-MAD, 2 runs (130 atoms): 277 to 321 s each on 16 vCPUs (AMD EPYC, Intel Xeon).", "r²SCAN relaxation of one of the parted halves, in our DFT code, 10 runs (64 to 66 atoms): 167 to 291 s each on 16 vCPUs (AMD EPYC 9755, Intel Xeon, Intel Xeon Platinum 8259CL).", "r²SCAN single point, in our DFT code, 2 runs (65 atoms): 804 to 1,067 s each on 16 vCPUs (Intel Xeon, Intel Xeon 6975P-C).", "PBEsol relaxation of a bulk crystal, in our DFT code (1 atoms): 15 s on 16 vCPUs (Intel Xeon).", "PBEsol single point, in our DFT code, 2 runs (65 atoms): 443 to 681 s each on 16 vCPUs (AMD EPYC 9755, Intel Xeon 6975P-C).", "RPBE relaxation of a bulk crystal, in our DFT code (1 atoms): 10 s on 16 vCPUs (AMD EPYC).", "RPBE single point, in our DFT code, 2 runs (65 atoms): 410 to 923 s each on 16 vCPUs (AMD EPYC, AMD EPYC 9755).", "PBEsol single point, in our DFT code (130 atoms): 1,935 s on 32 vCPUs (Intel Xeon).", "RPBE single point, in our DFT code (130 atoms): 1,886 s on 32 vCPUs (Intel Xeon).", "r²SCAN transmission in our DFT code, 3 runs (219 to 220 atoms): 89 to 93 s each on one H100.", "PBEsol transmission in our DFT code (220 atoms): 85 s on one H100.", "LAK transmission in our DFT code (220 atoms): 120 s on one H100."]}